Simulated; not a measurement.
{"formula": "AuV2S4", "space_group": "Imm2", "property": "relaxed structure and formation energy", "method": {"name": "r²SCAN", "program": "dft", "known_error": "On compounds other than oxides and halides in our tests, it missed measured formation enthalpies by 0.06 eV per atom and volumes by 1.6% on average. Its competing phases and elements may have used any of our builds. Put on one zero, their energies agreed within 0.13 meV per atom in nine of ten, but about one magnetic run in fifty ended in another state."}, "notes": ["A learned potential took the relaxation's first steps, and DFT finished it. No distortion of lower symmetry was looked for, except any that an order of spins or orbitals brings, so the crystal may be unstable against one.", "The values with spin–orbit coupling rest on a further run, with no atom moved and the spins started along c. All the others leave it out.", "The hull is built from a list of measured and predicted phases of these elements, in the same method. Most of those were relaxed by a learned potential and then loosely by DFT, which in a few left the potential's cell as it was.", "In our tests the cohesive energies of 22 transition metals missed by 0.4 eV per atom on average, and a compound carries its elements' errors in proportion.", "A label such as S1 counts that element's sites, in the structure's order.", "The formation energy is relative to fcc Au, bcc V and orthorhombic S₈.", "Our list of phases has no other structure of this formula, so none was compared.", "Its gap is called direct or indirect in the zone of the magnetic cell, which is 4 times as large as the crystal's primitive cell and folds its bands.", "r²SCAN can choose the wrong magnetic order, or give one to a crystal that really has none."], "caution": "Some of these results are doubtful; see the notes after them.", "values": {"formation_energy_eV_per_atom": -0.9, "energy_above_hull_meV_per_atom": 27, "cohesive_energy_eV_per_atom": 4.41, "band_gap_eV": 0.29, "gap_is_direct": false, "least_direct_gap_eV": 0.45, "density_g_per_cm3": 5.23, "volume_Å3_per_atom": 19.38, "magnetic_order": "antiferromagnetic", "kind_of_order_is_decided_in_this_method": true, "net_moment_μB_per_formula_unit": 0.0, "formation_energy_with_spin_orbit_eV_per_atom": -0.894, "band_gap_with_spin_orbit_eV": 0.27, "dimensions_of_bonding": 3, "is_polar": true, "nearest_neighbours_Å": {"Au–S": 2.29, "V–S": 2.36}, "neighbours": {"Au": "2 S at 2.29 Å (180° apart)", "V": "6 S at 2.36 Å and 6 V (2 at 3.23 and 4 at 3.25 Å) [VS₆ trigonal prism]", "S1": "1 Au at 2.29 Å and 3 V at 2.36 Å", "S2": "3 V at 2.36 Å"}, "shortest_distances_of_other_pairs_Å": {"Au–Au": 3.23}, "lowest_mixture_of_other_formulas": [{"formula": "AuVS2", "space_group": "P6_3/mmc", "share_of_atoms": 0.571, "formation_energy_eV_per_atom": -0.835}, {"formula": "V5S8", "space_group": "C2/m", "share_of_atoms": 0.309, "formation_energy_eV_per_atom": -1.2, "structure_is_from": "the Materials Project"}, {"formula": "VS4", "space_group": "C2/c", "share_of_atoms": 0.119, "formation_energy_eV_per_atom": -0.657, "structure_is_from": "the Materials Project"}], "energy_above_that_mixture_meV_per_atom": 27}, "structure": {"cell": {"a": 3.229, "b": 14.921, "c": 5.631}, "sites": [["Au", "2a", 0, 0, 0], ["V", "4d", 0, 0.2499, 0.3329], ["S", "4d", 0, 0.1535, 1.0008], ["S", "4d", 0, 0.3463, 1.0007]], "relaxed_in": "r²SCAN", "before_relaxation": {"source": "a calculated one, made by putting other elements into a structure from the Materials Project or the Crystallography Open Database and relaxing it with the learned potential PET-OMat", "space_group": "Imm2", "cell": {"a": 3.214, "b": 15.019, "c": 5.591}, "sites": [["Au", "2a", 0, 0, 0], ["V", "4d", 0, 0.25, 0.3324], ["S", "4d", 0, 0.1538, 0.9991], ["S", "4d", 0, 0.3462, 0.9991]]}}, "notes_on_the_results": {"notes": ["Through its 6 S, V shares edges with 6 V. That count leaves out Au.", "In its magnetic order, a distortion shifts atoms by up to 0.02 Å, which is averaged out in the structure that is given. Before that averaging, half of V has 6 S (2 at 2.36, 3 at 2.37 and 1 at 2.38 Å) and half has 6 S (1 at 2.34, 1 at 2.35 and 4 at 2.36 Å).", "Spin–orbit coupling changes the gap by at most a third, and on average narrows the direct gaps by under a third of the least one, so the bands are taken not to be inverted by it. Its band edges weren't searched for again with spin–orbit coupling, so its gap with that may be too wide.", "Calculated moments can open a gap as narrow as this crystal's in one that is really a metal, as r²SCAN's do in TaSe₂, though a real gap may also be wider."]}, "run_times": {"relaxation_and_ground_state": ["r²SCAN single point, 5 runs (7 atoms): from 11 s (64 k-points, spin-polarised) to 27 s (480 k-points, spin-polarised, light settings) on 4 vCPUs (AMD EPYC), summing to 89 s.", "r²SCAN single point, 18 runs (spin-polarised): from 14 s (14 atoms, 144 k-points, light settings) to 1.9 min (28 atoms, 240 k-points) on 16 vCPUs (AMD EPYC), summing to 11 min.", "r²SCAN relaxation, 8 runs (spin-polarised): from 16 s (7 atoms, 320 k-points, 6 steps) to 82 s (28 atoms, 48 k-points, 6 steps) on 16 vCPUs (AMD EPYC), summing to 5.9 min.", "r²SCAN single point, 2 runs (spin-polarised, light settings): 39 s (14 atoms, 144 k-points) and 7.6 min (28 atoms, 72 k-points) on 16 vCPUs (AMD EPYC).", "r²SCAN single point with band energies, 4 runs (28 atoms, spin-polarised): from 31 s (24 k-points, bands at 13 k-points) to 3.3 min (240 k-points, bands at 76 k-points) on 16 vCPUs (AMD EPYC), summing to 8.9 min.", "r²SCAN+SOC single point with band energies (28 atoms, 24 k-points, bands at 13 k-points): 7.2 min on 16 vCPUs (AMD EPYC).", "Together these used 11 vCPU-hours."]}}